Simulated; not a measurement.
{"formula": "Y4GaTe3", "space_group": "P2/c", "property": "orbital make-up of the electronic states", "method": {"name": "r²SCAN+rVV10, with Löwdin's projections of the states", "program": "our DFT code", "known_error": "In our tests on 61 crystals, our DFT code and VASP agreed within 0.05 eV on a centre and 1 point on a share nine times in ten, but another choice of orbitals often changes a share by 10 to 60% of itself, and typically moves a centre by 0.1 eV, or by 0.3 for an early metal's d and 0.7 for a metal's p."}, "notes": ["Our DFT code projects the states on free atoms' orbitals, made orthogonal by Löwdin's method, and our own script averages over energy, so counts and shares are approximate.", "A shell's centre is the mean energy of the middle 80% of its filled states, over all its element's atoms, and its marks are the means around their 10% and 90% points. Its count includes its share of the bonds, so a formally empty shell has one too.", "Energies are from the Fermi level, and states are counted down to −17 eV. A shell may have gaps between its marks, so its centre is a mean and needn't be a level. Weight in a distant band can pull a mark far out, and the centre too.", "Densities of states are of both spins, and are converged to about 5%, except beside narrow peaks and in dips. Those at the Fermi level are averaged over about 0.1 eV, so beside a steep edge they take in its tail.", "The rest of the states lies in shells that aren't named, such as most elements' outer s, or in no orbital, as between the atoms. Most metals' empty p shells aren't projected on, so their neighbours' counts and shares take in part of that weight.", "The d shell of Y is wide enough to take in part of the neighbours' states, so its weight in the filled states and at the Fermi level can be too high.", "These states are calculated without spin–orbit coupling, which would split Te 5p."], "values": {"filled_shells": {"Y 4d": {"electrons_per_atom": 2.1, "centre_eV": -2.87, "lower_mark_eV": null, "upper_mark_eV": -0.6}, "Ga 4s": {"electrons_per_atom": 1.2, "centre_eV": -6.13, "lower_mark_eV": -6.7, "upper_mark_eV": -4.6}, "Ga 4p": {"electrons_per_atom": 2.7, "centre_eV": -1.26, "lower_mark_eV": -3.3, "upper_mark_eV": -0.7}, "Te 5s": {"electrons_per_atom": 1.6, "centre_eV": -12.53, "lower_mark_eV": -12.9, "upper_mark_eV": -12.1}, "Te 5p": {"electrons_per_atom": 4.5, "centre_eV": -4.17, "lower_mark_eV": -5.3, "upper_mark_eV": -3.1}}, "states_at_the_fermi_level_per_eV_per_atom": 0.3, "mean_states_per_eV_per_atom_in_ranges_from_the_fermi_level": {"−1.5 to 0 eV": 0.49, "−0.3 to 0 eV": 0.24, "0 to 0.3 eV": 0.35, "0 to 1.5 eV": 0.57}, "shares_at_the_fermi_level_percent": {"Y 4d": 81, "Te 5p": 7, "Ga 4p": 7, "the rest": 5}, "states_at_the_fermi_level_per_eV_per_atom_of_its_element": {"Y 4d": 0.49, "Ga 4s": 0.002, "Ga 4p": 0.16, "Te 5s": 0.003, "Te 5p": 0.054}}, "structure": {"cell": {"a": 7.511, "b": 8.646, "c": 7.437, "beta": 109.29}, "sites": [["Y", "4g", 0.2266, 0.114, 0.0016], ["Y", "4g", 0.2334, 0.3538, 0.4813], ["Ga", "2e", 0, 0.1228, 0.25], ["Te", "2e", 0, 0.6217, 0.25], ["Te", "2f", 0.5, 0.3807, 0.25], ["Te", "2f", 0.5, 0.8748, 0.25]], "relaxed_in": "r²SCAN+rVV10", "starting_structure": "a calculated one from the Alexandria database"}, "ground_state": {"method": "r²SCAN+rVV10", "program": "our DFT code", "energy_above_hull_meV_per_atom": 0, "magnetic_order": "none"}, "notes_on_the_results": {"notes": ["Part of Y 4d lies far down, among the s bands, which pull its lower mark down to −8.1 eV, so that isn't given as a value.", "Within 1.5 eV of the Fermi level the density of states, per eV and atom and averaged over about 0.1 eV, is highest (1.00) at the upper end of that range. Within 1.5 eV of the Fermi level it is lowest (0.16) at −0.45 eV."]}, "run_times": {"this_property": ["Our DFT code, r²SCAN+rVV10 single point with density of states (16 atoms, 100 k-points, 800-point k-mesh for the density of states): 96 s on 16 vCPUs (AMD EPYC)."]}}